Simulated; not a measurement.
{"what": "Decomposition of Mo((CH3)3CN)2(N(CH3)2)2 in the gas", "formula": "MoC12H30N4", "abbreviations": {"(CH3)3CN": "tert-butylimido, bound by N"}, "about": "The first step by which one uncharged molecule falls into two, in the gas, which competes with atomic layer deposition. Routes of several steps, chains of radicals, reactions between molecules and those on surfaces weren't searched, and any of them can be far faster. The molecule is a precursor, a co-reactant or a possible by-product of a cycle that deposits a conductor, and may never have been made. Formulas show which atoms are joined, and no multiple bonds.", "method": {"program": "The DFT code, in Gaussian basis sets, with all electrons and scalar relativity (X2C), but for the values that are marked as in plane waves.", "search": "The learned potential OrbMol-v2 searched each species' shapes, conformers and spins. It also ranked the breaking of every bond outside a ring, and the usual eliminations, in which an atom or group moves through a ring of up to six to another that then leaves. It sought the saddles of up to six with low products. DFT followed the loss of each ligand from a metal, and what the potential found likeliest of the rest. Retro-ene steps, those that break two bonds of a ring, and most within one alkyl group weren't searched.", "structures": "The lowest few forms of each low spin, and the saddles, were relaxed in PBE0-D3(BJ), which also gave the harmonic vibrations. That used x2c-TZVPPall on C and H, and the energies' basis on other atoms.", "energies": "Single points on those structures, each with a search for lower electronic states, in x2c-TZVPPall (quadruple zeta from K on) with added diffuse functions, and with no counterpoise correction. Open shells are unrestricted, and so is a singlet where that lowers it. Each species has the spin that is lowest in ωB97M-V, which is the main method, and a saddle has the molecule's. ωB97M(2) is a double hybrid, which can fail badly for a partly filled d shell.", "plane_waves": "Four functionals that are used on metals' surfaces are shown for comparison, and enter no rate. They are PAW single points on the same structures and spins, with 10 Å or more between periodic images, and cutoffs centred on 510 or 570 eV. RPBE has no dispersion, and optB88-vdW is close kin to rev-vdW-DF2, so their agreement shows little.", "thermal_terms": "An ideal gas of rigid rotors with unscaled harmonic vibrations, in one conformer. The entropy of modes under about 100 cm⁻¹ is damped by Grimme's formula. All the methods share these terms, and the spin–orbit shift.", "charges_and_bond_orders": "Intrinsic charges come from the DFT code's own form of intrinsic atomic orbitals, and bond orders are Wiberg–Mayer indices in similar orbitals.", "rates": "A channel with a saddle has transition-state theory's rate, with no tunnelling. One without is a rough ceiling, as no path was calculated: the equilibrium constant, times the rate at which its products would rejoin at every collision of hard spheres 5 Å across. That ceiling and kT/h cap every channel. A barrier to rejoining, a change of spin or the need to line up can make the real rate lower by powers of ten. Each is then slowed to 100 Pa of N2 by Lindemann and Hinshelwood's formula, with strong collisions and harmonic states. They're forward rates alone, and an error of 10 kJ/mol changes one 8-fold at 300 °C. The shared entropies' error can be tenfold too, and isn't in the spread."}, "check_against_measurements": "On 36 measured main-group bond enthalpies (nearly all to H, halogens or alkyls, and none of them to Ga or In), ωB97M-V is off by a mean of 10 kJ/mol (3.1%), and passes the marks that were set beforehand. A check on 9 measured activation energies (of β-hydride elimination from alkyls of B, Al and Ga, and of the decay of SiH4, Si2H6 and GeH4) missed its marks, as only 5 gave a saddle in PBE0. With ωB97M-V added for such saddles, 9 of the same cases give one, and ωB97M-V is off by a mean of 10 kJ/mol (6.3%), and most on Si2H6, whose saddle lies under its products. Its changes between like molecules are 83% off, and too few are clear for a verdict. On 30 measured transition metals' bond enthalpies (nearly all to F, Cl or methyl, and none of them to Zr or Hf), ωB97M-V is off by a mean of 18 kJ/mol (4.8%), and passes the marks that were set beforehand. Those had too few cases like this molecule's fastest channel to check it. Against 5 measured rates of silanes' and aluminium alkyls' eliminations at high pressure, the rates were off by a mean factor of 18.1 in ωB97M-V, 19.8 in PBE0-D3(BJ) and 86.0 in r²SCAN-D4. As free-energy barriers, in ωB97M-V, 8 differences between them of over 0.2 eV (0.68 on average) were 29% off, and 100% had the right sign. So ωB97M-V missed our pass mark (tenfold, with differences under 50% off and 85% right in sign). No transition metal's rate was checked, nor the slowing at low pressure.", "searched": {"starts_of_the_molecule": 52, "channels_ranked_by_the_learned_potential": 13, "saddles_sought": 4, "saddles_that_it_found": 4}, "doubts": ["Some of these results are doubtful; see the notes after them."], "channels": [{"reaction": "Mo((CH3)3CN)2(N(CH3)2)2 → Mo(CH3C(CH3)N)((CH3)3CN)(N(CH3)2)2 + CH3", "how": "a covalent bond breaks", "products_less_the_molecule": {"enthalpy_at_298_K_kJ_per_mol": {"ωB97M-V": 258.2, "PBE0-D3(BJ)": 254.1, "r²SCAN-D4": 238.4, "ωB97M(2)": 289.0}, "agreement": "They agree on its sign, and span 51 kJ/mol, or 20% of ωB97M-V's.", "the_same_in_plane_waves": {"rev-vdW-DF2": 262.3, "r²SCAN+rVV10": 240.8, "optB88-vdW": 256.0, "RPBE": 215.1}, "PBE0-D3(BJ)_entropy_at_298_K_and_1_bar_J_per_mol_K": 192}, "ceiling_on_the_forward_rate_at_300_°C": {"log10_per_s_in_100_Pa_of_N2": {"ωB97M-V": -3.5, "PBE0-D3(BJ)": -3.1, "r²SCAN-D4": -1.7, "ωB97M(2)": -6.3}, "in_ωB97M-V": {"at_high_pressure": {"log10_per_s": -3.5, "Arrhenius_energy_kJ_per_mol": 257, "log10_of_the_prefactor_per_s": 19.9}, "log10_of_the_share_of_10_Pa_of_this_reactant_that_this_step_alone_would_split_at_equilibrium": -4.7}}}, {"reaction": "Mo((CH3)3CN)2(N(CH3)2)2 → Mo((CH3)3CN)2(CH3NCH2) + HN(CH3)2", "how": "H moves from C to N through a ring of 5 atoms, and the bond between that N and Mo breaks", "products_less_the_molecule": {"enthalpy_at_298_K_kJ_per_mol": {"ωB97M-V": 210.8, "PBE0-D3(BJ)": 218.2, "r²SCAN-D4": 220.8, "ωB97M(2)": 214.8}, "agreement": "They agree on its sign, and span 10 kJ/mol, or 5% of ωB97M-V's.", "the_same_in_plane_waves": {"rev-vdW-DF2": 211.0, "r²SCAN+rVV10": 222.1, "optB88-vdW": 218.7, "RPBE": 167.4}, "spin–orbit_shift_within_those_kJ_per_mol (self-consistent two-component PBE0's)": -0.1, "PBE0-D3(BJ)_entropy_at_298_K_and_1_bar_J_per_mol_K": 173}, "saddle": {"notes": "It's the lowest of 40 tries with the learned potential, refined in PBE0-D3(BJ). Only the potential's own saddle, which lies close by, was followed downhill to both sides. In ωB97M-V's enthalpy it lies below the separate products.", "over_the_molecule": {"enthalpy_at_298_K_kJ_per_mol": {"ωB97M-V": 167.5, "PBE0-D3(BJ)": 156.2, "r²SCAN-D4": 157.1, "ωB97M(2)": 166.6}, "agreement": "They agree on its sign, and span 11 kJ/mol, or 7% of ωB97M-V's.", "the_same_in_plane_waves": {"rev-vdW-DF2": 151.1, "r²SCAN+rVV10": 155.1, "optB88-vdW": 159.0, "RPBE": 160.0}, "PBE0-D3(BJ)_entropy_at_298_K_and_1_bar_J_per_mol_K": -20}, "in_PBE0-D3(BJ)": {"imaginary_wavenumber_cm⁻¹": 1533, "breaking": [{"bond": "C–H", "length_Å": 1.462, "PBE0_order": 0.41}, {"bond": "Mo–N", "length_Å": 2.126, "PBE0_order": 0.55}], "forming": [{"bond": "N–H", "length_Å": 1.342, "PBE0_order": 0.39}], "atoms_Å": "Mo 0.000 0.000 0.000; C 0.204 3.074 -2.066; H 0.187 4.131 -2.341; H 0.043 2.481 -2.967; H 1.190 2.832 -1.666; C -0.873 2.769 -1.027; C -0.630 3.587 0.239; H -1.387 3.356 0.991; H 0.350 3.350 0.656; H -0.670 4.657 0.020; C -2.257 3.079 -1.595; H -3.028 2.846 -0.859; H -2.336 4.135 -1.862; H -2.445 2.480 -2.487; N -0.824 1.370 -0.695; C 3.783 -0.429 1.080; H 3.351 -1.259 1.641; H 3.932 -0.751 0.048; H 4.758 -0.186 1.509; C 2.853 0.783 1.129; C 2.628 1.210 2.579; H 3.575 1.484 3.051; H 1.957 2.070 2.619; H 2.175 0.396 3.146; C 3.455 1.937 0.328; H 2.797 2.806 0.360; H 4.428 2.224 0.735; H 3.588 1.645 -0.715; N 1.590 0.419 0.568; C 0.151 -0.982 -2.934; H -0.678 -0.292 -3.091; H 1.079 -0.462 -3.207; H 0.032 -1.835 -3.614; N 0.158 -1.431 -1.563; C 1.089 -2.502 -1.297; H 0.899 -3.356 -1.960; H 2.133 -2.190 -1.427; H 0.978 -2.846 -0.265; C -1.846 -0.039 2.492; H -1.241 0.672 3.057; H -2.688 0.505 2.038; H -2.257 -0.769 3.199; N -1.035 -0.689 1.504; C -1.651 -1.492 0.496; H -0.906 -1.576 -0.760; H -2.671 -1.196 0.222; H -1.581 -2.569 0.681"}}, "forward_rate_at_300_°C": {"log10_per_s_in_100_Pa_of_N2": {"ωB97M-V": -3.1, "PBE0-D3(BJ)": -2.0, "r²SCAN-D4": -2.1, "ωB97M(2)": -3.0}, "in_ωB97M-V": {"at_high_pressure": {"log10_per_s": -3.1, "Arrhenius_energy_kJ_per_mol": 174, "log10_of_the_prefactor_per_s": 12.8}, "log10_of_the_share_of_10_Pa_of_this_reactant_that_this_step_alone_would_split_at_equilibrium": -2.9}}}, {"reaction": "Mo((CH3)3CN)2(N(CH3)2)2 → MoH((CH3)3CN)2(N(CH3)2) + CH3NCH2", "how": "H moves from C to Mo through a ring of 4 atoms, and the bond between that Mo and N breaks", "products_less_the_molecule": {"enthalpy_at_298_K_kJ_per_mol": {"ωB97M-V": 141.7, "PBE0-D3(BJ)": 162.1, "r²SCAN-D4": 158.4, "ωB97M(2)": 149.7}, "agreement": "They agree on its sign, and span 20 kJ/mol, or 14% of ωB97M-V's.", "the_same_in_plane_waves": {"rev-vdW-DF2": 148.0, "r²SCAN+rVV10": 160.8, "optB88-vdW": 149.8, "RPBE": 106.2}, "PBE0-D3(BJ)_entropy_at_298_K_and_1_bar_J_per_mol_K": 173}, "saddle": {"notes": "It's the lowest of 40 tries with the learned potential, refined in PBE0-D3(BJ). It was followed downhill to both sides in PBE0-D3(BJ).", "over_the_molecule": {"enthalpy_at_298_K_kJ_per_mol": {"ωB97M-V": 196.0, "PBE0-D3(BJ)": 202.4, "r²SCAN-D4": 190.2, "ωB97M(2)": 193.5}, "agreement": "They agree on its sign, and span 12 kJ/mol, or 6% of ωB97M-V's.", "the_same_in_plane_waves": {"rev-vdW-DF2": 180.3, "r²SCAN+rVV10": 188.6, "optB88-vdW": 178.4, "RPBE": 197.0}, "PBE0-D3(BJ)_entropy_at_298_K_and_1_bar_J_per_mol_K": -14}, "in_PBE0-D3(BJ)": {"imaginary_wavenumber_cm⁻¹": 179, "breaking": [{"bond": "C–H", "length_Å": 1.954, "PBE0_order": 0.18}, {"bond": "Mo–N", "length_Å": 2.4, "PBE0_order": 0.25}], "forming": [{"bond": "Mo–H", "length_Å": 1.813, "PBE0_order": 0.51}], "atoms_Å": "Mo 0.000 0.000 0.000; C 0.244 3.543 -1.441; H 0.059 4.606 -1.606; H 0.447 3.070 -2.403; H 1.131 3.435 -0.815; C -0.960 2.884 -0.767; C -1.215 3.522 0.597; H -2.049 3.030 1.099; H -0.336 3.419 1.234; H -1.447 4.584 0.482; C -2.197 3.031 -1.653; H -3.058 2.550 -1.185; H -2.434 4.085 -1.813; H -2.030 2.563 -2.624; N -0.687 1.490 -0.590; C 3.104 -0.366 2.687; H 2.346 -0.468 3.465; H 3.302 -1.354 2.270; H 4.021 0.008 3.148; C 2.627 0.587 1.591; C 2.302 1.955 2.187; H 3.176 2.374 2.690; H 1.990 2.642 1.399; H 1.488 1.877 2.909; C 3.718 0.737 0.528; H 3.371 1.386 -0.277; H 4.621 1.170 0.966; H 3.972 -0.233 0.099; N 1.462 0.036 0.961; C 0.044 -0.592 -2.938; H -0.571 0.306 -2.930; H 0.802 -0.500 -3.729; H -0.600 -1.444 -3.202; N 0.680 -0.772 -1.660; C 1.661 -1.826 -1.683; H 1.199 -2.812 -1.830; H 2.369 -1.668 -2.508; H 2.211 -1.850 -0.744; C -0.678 -0.421 3.190; H -0.102 0.317 3.745; H -1.446 -0.836 3.850; H 0.005 -1.225 2.895; N -1.271 0.203 2.025; C -2.152 -0.502 1.404; H -1.057 -1.469 0.107; H -2.707 -0.050 0.588; H -2.519 -1.463 1.774"}}, "forward_rate_at_300_°C": {"log10_per_s_in_100_Pa_of_N2": {"ωB97M-V": -5.4, "PBE0-D3(BJ)": -6.0, "r²SCAN-D4": -4.8, "ωB97M(2)": -5.1}, "in_ωB97M-V": {"at_high_pressure": {"log10_per_s": -5.4, "Arrhenius_energy_kJ_per_mol": 203, "log10_of_the_prefactor_per_s": 13.1}, "log10_of_the_share_of_10_Pa_of_this_reactant_that_this_step_alone_would_split_at_equilibrium": -0.1}}}, {"reaction": "Mo((CH3)3CN)2(N(CH3)2)2 → Mo((CH3)3CN)2(N(CH3)2) + N(CH3)2", "how": "a ligand leaves the metal", "products_less_the_molecule": {"enthalpy_at_298_K_kJ_per_mol": {"ωB97M-V": 300.7, "PBE0-D3(BJ)": 303.2, "r²SCAN-D4": 297.8, "ωB97M(2)": 318.2}, "agreement": "They agree on its sign, and span 20 kJ/mol, or 7% of ωB97M-V's.", "the_same_in_plane_waves": {"rev-vdW-DF2": 317.8, "r²SCAN+rVV10": 299.8, "optB88-vdW": 318.3, "RPBE": 257.5}, "spin–orbit_shift_within_those_kJ_per_mol (self-consistent two-component PBE0's)": -0.1, "PBE0-D3(BJ)_entropy_at_298_K_and_1_bar_J_per_mol_K": 201}, "ceiling_on_the_forward_rate_at_300_°C": {"log10_per_s_in_100_Pa_of_N2": {"ωB97M-V": -7.0, "PBE0-D3(BJ)": -7.2, "r²SCAN-D4": -6.7, "ωB97M(2)": -8.6}, "in_ωB97M-V": {"at_high_pressure": {"log10_per_s": -7.0, "Arrhenius_energy_kJ_per_mol": 300, "log10_of_the_prefactor_per_s": 20.4}, "log10_of_the_share_of_10_Pa_of_this_reactant_that_this_step_alone_would_split_at_equilibrium": -6.4}}}, {"reaction": "Mo((CH3)3CN)2(N(CH3)2)2 → Mo((CH3)3CN)(N(CH3)2)2 + (CH3)3CN", "how": "a ligand leaves the metal", "products_less_the_molecule": {"enthalpy_at_298_K_kJ_per_mol": {"ωB97M-V": 453.5, "PBE0-D3(BJ)": 473.3, "r²SCAN-D4": 481.1, "ωB97M(2)": 484.2}, "agreement": "They agree on its sign, and span 31 kJ/mol, or 7% of ωB97M-V's.", "the_same_in_plane_waves": {"rev-vdW-DF2": 497.0, "r²SCAN+rVV10": 482.1, "optB88-vdW": 495.6, "RPBE": 440.3}, "spin–orbit_shift_within_those_kJ_per_mol (self-consistent two-component PBE0's)": -0.4, "PBE0-D3(BJ)_entropy_at_298_K_and_1_bar_J_per_mol_K": 195}, "spin": "Reaching the products' lowest spins needs a change of spin, whose crossing wasn't calculated.", "ceiling_on_the_forward_rate_at_300_°C": {"log10_per_s_in_100_Pa_of_N2": {"ωB97M-V": -21.1, "PBE0-D3(BJ)": -22.9, "r²SCAN-D4": -23.6, "ωB97M(2)": -23.9}, "in_ωB97M-V": {"at_high_pressure": {"log10_per_s": -21.1, "Arrhenius_energy_kJ_per_mol": 456, "log10_of_the_prefactor_per_s": 20.5}, "log10_of_the_share_of_10_Pa_of_this_reactant_that_this_step_alone_would_split_at_equilibrium": -13.4}}}], "these_channels_together": {"conditions": "10 Pa of the vapour in 100 Pa of N2. In ωB97M-V at 300 °C the fastest is Mo((CH3)3CN)2(N(CH3)2)2 → Mo((CH3)3CN)2(CH3NCH2) + HN(CH3)2, which has the rate of its saddle. It's for single molecules, with no oligomer counted.", "fastest_of_them_at_300_°C": {"ωB97M-V": "Mo((CH3)3CN)2(N(CH3)2)2 → Mo((CH3)3CN)2(CH3NCH2) + HN(CH3)2", "PBE0-D3(BJ)": "Mo((CH3)3CN)2(N(CH3)2)2 → Mo((CH3)3CN)2(CH3NCH2) + HN(CH3)2", "r²SCAN-D4": "Mo((CH3)3CN)2(N(CH3)2)2 → Mo(CH3C(CH3)N)((CH3)3CN)(N(CH3)2)2 + CH3", "ωB97M(2)": "Mo((CH3)3CN)2(N(CH3)2)2 → Mo((CH3)3CN)2(CH3NCH2) + HN(CH3)2"}, "log10_of_the_forward_rate_per_s": {"100 °C": {"ωB97M-V": -11.5, "PBE0-D3(BJ)": -11.5, "r²SCAN-D4": -11.9, "ωB97M(2)": -11.4}, "200 °C": {"ωB97M-V": -6.4, "PBE0-D3(BJ)": -5.2, "r²SCAN-D4": -5.2, "ωB97M(2)": -6.3}, "300 °C": {"ωB97M-V": -2.9, "PBE0-D3(BJ)": -2.0, "r²SCAN-D4": -1.6, "ωB97M(2)": -3.0}, "400 °C": {"ωB97M-V": 0.1, "PBE0-D3(BJ)": 0.5, "r²SCAN-D4": 1.5, "ωB97M(2)": -0.6}}, "spread_across_methods_in_powers_of_ten": {"100 °C": 0.5, "200 °C": 1.3, "300 °C": 1.4, "400 °C": 2.1}, "°C_at_which_the_forward_rate_reaches_0.01_per_s": {"ωB97M-V": 330, "PBE0-D3(BJ)": 300, "r²SCAN-D4": 285, "ωB97M(2)": 335}, "°C_at_which_Mo((CH3)3CN)2(N(CH3)2)2 → Mo((CH3)3CN)2(CH3NCH2) + HN(CH3)2_alone_would_split_1%_of_10_Pa_of_its_reactant_at_equilibrium": {"ωB97M-V": 360, "PBE0-D3(BJ)": 380, "r²SCAN-D4": 390, "ωB97M(2)": 370}}, "species": [{"species": "Mo((CH3)3CN)2(N(CH3)2)2", "spin_in_ωB97M-V": "singlet", "in_PBE0-D3(BJ)": {"ligands": [{"ligand": "(CH3)3CN", "count": 2, "distances_Å": {"Mo–N": [1.74]}, "summed_bond_order": 1.79, "intrinsic_charge_e": -0.41}, {"ligand": "N(CH3)2", "count": 2, "distances_Å": {"Mo–N": [1.96]}, "summed_bond_order": 0.86, "intrinsic_charge_e": -0.29}], "centre's_charge_e": {"intrinsic": 1.4, "Bader": 2.31}, "dipole_moment_D": 0.22, "highest_filled_level_eV": -5.5, "orbital_gap_eV": 5.09, "zero_point_energy_kJ_per_mol": 1093.5, "entropy_at_298_K_J_per_mol_K": 686, "atoms_Å": "Mo 0.000 0.000 0.000; C 0.176 3.128 -2.239; H 0.064 4.162 -2.573; H -0.002 2.466 -3.088; H 1.202 2.977 -1.900; C -0.805 2.818 -1.109; C -0.535 3.729 0.087; H -1.211 3.486 0.908; H 0.489 3.598 0.438; H -0.678 4.777 -0.186; C -2.241 3.011 -1.595; H -2.947 2.780 -0.795; H -2.406 4.042 -1.915; H -2.449 2.349 -2.438; N -0.641 1.448 -0.719; C 3.537 -0.274 2.022; H 3.036 -0.951 2.715; H 3.879 -0.853 1.163; H 4.409 0.152 2.522; C 2.580 0.830 1.571; C 2.092 1.625 2.781; H 2.933 2.091 3.300; H 1.398 2.405 2.466; H 1.572 0.968 3.481; C 3.284 1.755 0.581; H 2.605 2.544 0.252; H 4.160 2.219 1.041; H 3.606 1.195 -0.298; N 1.452 0.216 0.934; C -0.234 -1.226 -2.743; H -0.965 -0.420 -2.796; H 0.491 -1.087 -3.559; H -0.757 -2.174 -2.930; N 0.426 -1.233 -1.462; C 1.445 -2.249 -1.381; H 1.018 -3.255 -1.495; H 2.194 -2.120 -2.176; H 1.957 -2.206 -0.420; C -1.080 -1.490 2.385; H -0.005 -1.592 2.525; H -1.502 -1.017 3.284; H -1.513 -2.498 2.314; N -1.370 -0.710 1.209; C -2.785 -0.503 1.027; H -2.974 0.123 0.156; H -3.228 -0.013 1.906; H -3.313 -1.456 0.883"}}, {"species": "Mo((CH3)3CN)2(N(CH3)2)", "spin_in_ωB97M-V": "doublet", "spins_relaxed_in_DFT": ["doublet"], "in_PBE0-D3(BJ)": {"ligands": [{"ligand": "(CH3)3CN", "count": 2, "distances_Å": {"Mo–N": [1.741]}, "summed_bond_order": 1.84, "intrinsic_charge_e": -0.42}, {"ligand": "N(CH3)2", "count": 1, "distances_Å": {"Mo–N": [1.958]}, "summed_bond_order": 0.92, "intrinsic_charge_e": -0.27}], "centre's_charge_e": {"intrinsic": 1.12, "Bader": 1.88}, "atoms_Å": "Mo 0.000 0.000 0.000; C 1.805 -3.333 -0.258; H 2.107 -4.327 -0.595; H 1.885 -3.294 0.830; H 2.492 -2.596 -0.677; C 0.373 -3.031 -0.697; C 0.273 -3.060 -2.221; H 0.954 -2.328 -2.657; H -0.741 -2.815 -2.538; H 0.530 -4.050 -2.607; C -0.587 -4.052 -0.089; H -0.346 -5.061 -0.434; H -1.614 -3.823 -0.375; H -0.521 -4.033 1.000; N 0.015 -1.728 -0.215; C 1.150 1.201 -3.518; H 0.815 0.178 -3.691; H 0.277 1.855 -3.539; H 1.824 1.493 -4.326; C 1.857 1.304 -2.168; C 3.057 0.360 -2.131; H 3.542 0.400 -1.154; H 2.735 -0.667 -2.311; H 3.787 0.636 -2.895; C 2.315 2.742 -1.922; H 3.014 3.064 -2.697; H 2.810 2.821 -0.953; H 1.458 3.417 -1.926; N 0.933 0.934 -1.134; C 0.323 1.993 2.235; H 0.573 2.596 1.363; H 1.205 1.942 2.887; H -0.472 2.505 2.793; N -0.106 0.671 1.837; C -0.409 -0.161 2.980; H 0.461 -0.252 3.643; H -1.228 0.272 3.567; H -0.705 -1.160 2.660"}}, {"species": "N(CH3)2", "spin_in_ωB97M-V": "doublet", "in_PBE0-D3(BJ)": {"bond_lengths_Å": {"C–H": [1.09, 1.1], "C–N": [1.43]}, "atoms_Å": "C 0.000 0.000 0.000; H 0.303 0.885 -0.580; H 0.842 -0.690 0.051; H -0.813 -0.475 -0.570; N -0.434 0.366 1.310; C -1.540 1.269 1.267; H -2.394 0.826 0.733; H -1.858 1.538 2.274; H -1.280 2.189 0.720"}}, {"species": "Mo((CH3)3CN)(N(CH3)2)2", "spin_in_ωB97M-V": "singlet", "spins_relaxed_in_DFT": ["singlet", "triplet"], "other_low_spins'_electronic_energies_over_it_kJ_per_mol": {"triplet": {"ωB97M-V": 14.7, "PBE0-D3(BJ)": -2.2, "r²SCAN-D4": 1.7, "ωB97M(2)": 31.9}}, "in_PBE0-D3(BJ)": {"ligands": [{"ligand": "(CH3)3CN", "count": 1, "distances_Å": {"Mo–N": [1.694]}, "summed_bond_order": 2.15, "intrinsic_charge_e": -0.26}, {"ligand": "N(CH3)2", "count": 2, "distances_Å": {"Mo–N": [1.938]}, "summed_bond_order": 0.99, "intrinsic_charge_e": -0.25}], "centre's_charge_e": {"intrinsic": 0.76, "Bader": 1.56}, "atoms_Å": "Mo 0.000 0.000 0.000; C -2.611 -2.795 -0.678; H -3.086 -2.363 0.205; H -2.839 -2.157 -1.532; H -3.035 -3.786 -0.853; C -1.102 -2.892 -0.477; C -0.440 -3.491 -1.716; H 0.641 -3.538 -1.582; H -0.812 -4.502 -1.898; H -0.657 -2.879 -2.594; C -0.776 -3.732 0.755; H -1.140 -4.754 0.625; H -1.245 -3.305 1.642; H 0.302 -3.759 0.919; N -0.588 -1.566 -0.269; C -1.750 0.235 2.492; H -1.345 0.191 3.512; H -2.662 0.847 2.521; H -2.021 -0.772 2.185; N -0.784 0.800 1.582; C -0.407 2.138 1.970; H -1.277 2.807 1.983; H 0.323 2.567 1.279; H 0.046 2.147 2.970; C 1.878 1.857 -1.263; H 1.648 2.454 -2.155; H 2.970 1.791 -1.167; H 1.510 2.413 -0.397; N 1.283 0.545 -1.345; C 1.768 -0.190 -2.488; H 1.540 0.344 -3.420; H 2.858 -0.316 -2.434; H 1.309 -1.174 -2.532"}}, {"species": "(CH3)3CN", "spin_in_ωB97M-V": "triplet", "in_PBE0-D3(BJ)": {"bond_lengths_Å": {"C–H": [1.09], "C–C": [1.53], "C–N": [1.42]}, "atoms_Å": "C 0.000 0.000 0.000; H 0.866 0.655 0.103; H -0.081 -0.304 -1.044; H -0.896 0.564 0.268; C 0.134 -1.225 0.913; C -1.074 -2.155 0.744; H -1.988 -1.629 1.025; H -0.973 -3.037 1.377; H -1.166 -2.482 -0.293; C 0.275 -0.790 2.377; H -0.616 -0.240 2.687; H 1.144 -0.144 2.505; H 0.390 -1.658 3.028; N 1.305 -1.936 0.541"}}, {"species": "Mo(CH3C(CH3)N)((CH3)3CN)(N(CH3)2)2", "spin_in_ωB97M-V": "doublet", "spins_relaxed_in_DFT": ["doublet"], "in_PBE0-D3(BJ)": {"ligands": [{"ligand": "(CH3)3CN", "count": 1, "distances_Å": {"Mo–N": [1.736]}, "summed_bond_order": 1.85, "intrinsic_charge_e": -0.42}, {"ligand": "CH3C(CH3)N", "count": 1, "distances_Å": {"Mo–N": [1.88]}, "summed_bond_order": 1.08, "intrinsic_charge_e": -0.35}, {"ligand": "N(CH3)2", "count": 2, "distances_Å": {"Mo–N": [1.951]}, "summed_bond_order": 0.9, "intrinsic_charge_e": -0.28}], "centre's_charge_e": {"intrinsic": 1.35, "Bader": 2.19}, "atoms_Å": "Mo 0.000 0.000 0.000; C 3.687 0.826 1.193; H 4.071 0.419 0.256; H 3.294 1.824 0.993; H 4.515 0.914 1.900; C 2.592 -0.078 1.753; C 3.154 -1.477 2.007; H 3.973 -1.437 2.729; H 2.376 -2.132 2.400; H 3.531 -1.909 1.079; C 2.040 0.503 3.054; H 1.246 -0.135 3.446; H 2.828 0.583 3.807; H 1.623 1.496 2.882; N 1.535 -0.191 0.789; C 0.782 3.714 0.333; H 0.278 4.493 0.914; H 1.246 3.004 1.013; H 1.563 4.213 -0.249; C -0.189 3.016 -0.573; C -0.940 3.888 -1.537; H -1.523 4.644 -1.002; H -0.246 4.431 -2.187; H -1.609 3.290 -2.152; N -0.382 1.759 -0.544; C 0.777 -2.266 -1.888; H 1.633 -2.276 -1.216; H 0.307 -3.259 -1.866; H 1.142 -2.101 -2.912; N -0.154 -1.239 -1.499; C -1.302 -1.161 -2.369; H -0.999 -0.964 -3.407; H -1.876 -2.097 -2.358; H -1.969 -0.355 -2.058; C -2.474 0.724 1.643; H -2.454 1.571 0.961; H -3.470 0.262 1.592; H -2.345 1.101 2.669; N -1.446 -0.225 1.299; C -1.458 -1.373 2.171; H -0.670 -2.078 1.897; H -2.417 -1.906 2.115; H -1.303 -1.085 3.222"}}, {"species": "CH3", "spin_in_ωB97M-V": "doublet", "in_PBE0-D3(BJ)": {"bond_lengths_Å": {"C–H": [1.08]}, "atoms_Å": "C 0.000 0.000 0.000; H 0.208 0.568 0.894; H -0.318 -1.029 0.076; H 0.110 0.460 -0.970"}}, {"species": "Mo((CH3)3CN)2(CH3NCH2)", "spin_in_ωB97M-V": "singlet", "spins_relaxed_in_DFT": ["singlet", "triplet"], "in_PBE0-D3(BJ)": {"ligands": [{"ligand": "CH3NCH2", "count": 1, "distances_Å": {"Mo–C": [2.12], "Mo–N": [2.011]}, "summed_bond_order": 1.51, "intrinsic_charge_e": -0.36}, {"ligand": "(CH3)3CN", "count": 2, "distances_Å": {"Mo–N": [1.744]}, "summed_bond_order": 1.89, "intrinsic_charge_e": -0.38}], "centre's_charge_e": {"intrinsic": 1.12, "Bader": 1.91}, "atoms_Å": "Mo 0.000 0.000 0.000; C -1.504 1.486 -0.150; H -2.000 1.661 0.801; H -2.165 1.491 -1.018; N -0.215 1.976 -0.306; C 0.147 2.541 -1.588; H 0.022 3.629 -1.569; H -0.463 2.137 -2.407; H 1.198 2.344 -1.814; C -0.578 -2.705 2.956; H -0.884 -3.346 2.128; H 0.509 -2.752 3.039; H -1.014 -3.092 3.880; C -1.029 -1.267 2.706; C -2.548 -1.216 2.547; H -2.879 -0.193 2.363; H -2.861 -1.834 1.705; H -3.035 -1.584 3.453; C -0.590 -0.369 3.862; H -0.912 0.659 3.686; H 0.497 -0.376 3.956; H -1.021 -0.714 4.805; N -0.438 -0.796 1.489; C -0.999 -3.267 -1.134; H -1.805 -2.939 -0.476; H -0.137 -3.513 -0.512; H -1.320 -4.167 -1.663; C -0.642 -2.159 -2.120; C 0.502 -2.607 -3.028; H 1.384 -2.855 -2.435; H 0.210 -3.490 -3.600; H 0.768 -1.811 -3.725; C -1.864 -1.788 -2.960; H -2.214 -2.655 -3.525; H -2.673 -1.443 -2.315; H -1.616 -0.990 -3.660; N -0.218 -0.975 -1.425"}}, {"species": "HN(CH3)2", "spin_in_ωB97M-V": "singlet", "in_PBE0-D3(BJ)": {"bond_lengths_Å": {"C–H": [1.09, 1.1], "C–N": [1.45], "N–H": [1.01]}, "atoms_Å": "C 0.000 0.000 0.000; H -0.868 -0.658 0.091; H -0.229 0.743 -0.765; H 0.844 -0.614 -0.354; N 0.241 0.653 1.266; H 0.952 1.363 1.157; C 0.626 -0.271 2.308; H 1.496 -0.897 2.051; H -0.209 -0.944 2.522; H 0.853 0.274 3.225"}}, {"species": "MoH((CH3)3CN)2(N(CH3)2)", "spin_in_ωB97M-V": "singlet", "in_PBE0-D3(BJ)": {"ligands": [{"ligand": "(CH3)3CN", "count": 2, "distances_Å": {"Mo–N": [1.734]}, "summed_bond_order": 1.84, "intrinsic_charge_e": -0.38}, {"ligand": "N(CH3)2", "count": 1, "distances_Å": {"Mo–N": [1.945]}, "summed_bond_order": 0.94, "intrinsic_charge_e": -0.23}, {"ligand": "H", "count": 1, "distances_Å": {"Mo–H": [1.715]}, "summed_bond_order": 0.78, "intrinsic_charge_e": -0.25}], "centre's_charge_e": {"intrinsic": 1.23, "Bader": 2.12}, "atoms_Å": "Mo 0.000 0.000 0.000; C -0.597 -3.658 1.698; H -1.288 -3.816 0.870; H -0.254 -4.630 2.058; H -1.136 -3.158 2.505; C 0.588 -2.806 1.243; C 1.530 -2.548 2.418; H 1.922 -3.491 2.805; H 2.368 -1.924 2.104; H 1.003 -2.034 3.223; C 1.333 -3.509 0.111; H 2.182 -2.908 -0.215; H 1.703 -4.484 0.440; H 0.671 -3.656 -0.743; N 0.081 -1.546 0.780; C 3.754 0.039 -0.166; H 3.668 0.681 0.712; H 3.507 -0.981 0.129; H 4.790 0.060 -0.513; C 2.813 0.516 -1.270; C 3.168 1.945 -1.679; H 4.186 1.991 -2.073; H 3.099 2.614 -0.820; H 2.481 2.300 -2.448; C 2.902 -0.414 -2.478; H 2.208 -0.092 -3.255; H 3.914 -0.413 -2.889; H 2.640 -1.434 -2.191; N 1.465 0.505 -0.779; C -1.617 1.111 2.270; H -2.575 1.641 2.206; H -1.112 1.448 3.185; H -1.819 0.045 2.357; N -0.810 1.384 1.101; C -0.495 2.790 0.976; H 0.133 2.967 0.104; H -1.414 3.379 0.866; H 0.030 3.158 1.868; H -1.010 -0.341 -1.343"}}, {"species": "CH3NCH2", "spin_in_ωB97M-V": "singlet", "in_PBE0-D3(BJ)": {"bond_lengths_Å": {"C–H": [1.09, 1.1], "C–N": [1.26, 1.44]}, "atoms_Å": "C 0.000 0.000 0.000; H 0.490 0.944 -0.275; H -1.029 0.052 0.350; N 0.572 -1.117 -0.072; C 1.933 -1.149 -0.540; H 2.561 -1.608 0.227; H 1.991 -1.792 -1.421; H 2.336 -0.158 -0.790"}}], "relaxed_again_in_plane_waves": {"method": "From the same search, relaxed in rev-vdW-DF2 with the spin held, and with vibrations by finite differences. Its entropy is harmonic, at 1 bar, with softer modes raised to 50 cm⁻¹.", "species": [{"species": "Mo((CH3)3CN)2(N(CH3)2)2", "in_rev-vdW-DF2": {"spin": "singlet", "entropy_at_298_K_J_per_mol_K": 724, "wavenumbers_cm⁻¹_(imaginary_as_negative)": "6 23 35 38 48 53 55 59 63 109 118 157 161 189 198 200 206 212 214 233 237 259 267 270 271 272 276 302 316 323 334 353 356 361 363 455 506 510 514 559 567 581 583 790 791 892 892 893 894 929 930 957 968 1008 1009 1010 1013 1040 1040 1066 1066 1105 1108 1123 1134 1154 1155 1190 1192 1194 1197 1199 1235 1237 1243 1335 1337 1337 1338 1366 1370 1385 1386 1406 1410 1418 1418 1424 1427 1429 1431 1431 1432 1434 1437 1437 1439 1440 1443 1445 1445 1455 1457 1462 1462 2853 2854 2856 2861 2884 2887 2892 2893 2936 2936 2937 2937 2943 2944 3006 3007 3007 3008 3014 3015 3016 3016 3019 3019 3020 3023 3027 3028 3028 3029"}}]}, "notes_on_the_results": {"doubts": ["The methods disagree on the spin of Mo((CH3)3CN)(N(CH3)2)2: the triplet is lower in PBE0-D3(BJ). Every value is for the singlet.", "In PBE0-D3(BJ), (CH3)3CN has a rearranged form, with 1 C–C bond broken and 1 C–N bond formed, that is about 213 kJ/mol lower. The values are for the intact form."]}, "run_times": ["search over shapes, conformers and spins, with the learned potential OrbMol-v2, 6 runs (33 to 47 atoms): 184 to 461 s each on 16 vCPUs (AMD EPYC, Intel Xeon).", "rev-vdW-DF2 relaxations and vibrations in plane waves, in the DFT code (47 atoms): 3,522 s on 16 vCPUs (AMD EPYC).", "single points in four functionals in plane waves, in the DFT code, 9 runs (33 to 47 atoms): 131 to 170 s each on 16 vCPUs (AMD EPYC).", "PBE0-D3(BJ) relaxations and vibrations, in the DFT code, 6 runs (33 to 47 atoms): 510 to 1,516 s each on 16 vCPUs (AMD EPYC).", "single points in four functionals, with PBE0's charges and bond orders, in the DFT code, 9 runs (33 to 47 atoms): 194 to 571 s each on 16 vCPUs (AMD EPYC).", "survey of the ways to fall apart, with the learned potential OrbMol-v2 (47 atoms): 258 s on 16 vCPUs (AMD EPYC).", "PBE0 single points without and with spin–orbit coupling, in the DFT code, 8 runs (33 to 47 atoms): 23 to 204 s each on 16 vCPUs (AMD EPYC).", "search over shapes, conformers and spins, with the learned potential OrbMol-v2, 5 runs (4 to 14 atoms): 13 to 48 s each on 4 vCPUs (AMD EPYC, Intel Xeon).", "PBE0-D3(BJ) relaxations and vibrations, in the DFT code, 5 runs (4 to 14 atoms): 8 to 56 s each on 4 vCPUs (AMD EPYC).", "single points in four functionals, with PBE0's charges and bond orders, in the DFT code, 5 runs (4 to 14 atoms): 8 to 42 s each on 4 vCPUs (AMD EPYC).", "PBE0 single points without and with spin–orbit coupling, in the DFT code, 5 runs (4 to 14 atoms): 3 to 18 s each on 4 vCPUs (AMD EPYC).", "single points in four functionals in plane waves, in the DFT code, 5 runs (4 to 14 atoms): 61 to 108 s each on 8 vCPUs (AMD EPYC).", "search for a saddle point, with the learned potential OrbMol-v2, 4 runs (47 atoms): 1,374 to 3,801 s each on 16 vCPUs (AMD EPYC).", "PBE0-D3(BJ) saddle search and vibrations, in the DFT code, 2 runs (47 atoms): 615 to 1,790 s each on 16 vCPUs (AMD EPYC)."]}